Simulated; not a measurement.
{"formula": "Li2Nb4O11", "space_group": "C2/m", "property": "surface energy and band edges", "of": {"face": "(4 0 -1)", "termination": "O, with Li (out of LiO) at 0.21 Å, half a plane of Nb at 1.03 Å, 2 O at 1.36 Å, O (out of LiO) at 1.94 Å and Nb at 2.55 Å beneath it as cut"}, "method": {"name": "r²SCAN+rVV10 on a slab, with HSE06 for the band edges that are marked so", "program": "dft", "known_error": "In our tests on ten faces, ionisation energies were on average 0.4 eV off in HSE06 and 0.8 in r²SCAN, and up to 1.1 and 1.7 too low (MgO), and seven faces' affinities 0.3 and 0.4 eV off on average, and up to 0.9 and 1.2; the surface energy is untested."}, "notes": ["The band edges are the crystal's own, and leave out the face's states in the gap.", "The cut isn't flat, but goes round some atoms.", "The slab is bare and stoichiometric. A learned potential (PET-OMat) chose its cut and starting positions, from which r²SCAN+rVV10 relaxed it, with its middle held. A reconstruction may have been missed.", "The remaining notes are on the crystal's structure and ground state.", "In a wide-gap oxide of Ti, V, Nb, Ta, Mo or W, the gap in r²SCAN+rVV10 is typically 0 to 15% below the measured edge of absorption, by our tests."], "caution": "Some of these results are doubtful; see the notes after them.", "structure": {"cell": {"a": 15.496, "b": 3.727, "c": 11.072, "beta": 133.59}, "sites": [["Li", "4i", 0.1476, 0, 0.8539], ["Nb", "4i", 0.1709, 0, 0.1832], ["Nb", "4i", 0.3867, 0, 0.6141], ["O", "2a", 0, 0, 0], ["O", "4i", 0.1585, 0, 0.3914], ["O", "4i", 0.2179, 0, 0.0765], ["O", "4i", 0.3433, 0, 0.4117], ["O", "4i", 0.3391, 0, 0.7653], ["O", "4i", 0.4564, 0, 0.2345]], "relaxed_in": "r²SCAN+rVV10", "starting_structure": "a calculated one from the Alexandria database", "slab": {"atoms": 85, "thickness_A": 17.5, "surface_cell": {"a": 3.73, "b": 17.81, "gamma": 96.0}}}, "values": {"surface_energy_J_per_m2": null, "ionisation_energy_eV": 7.53, "electron_affinity_eV": 4.43, "ionisation_energy_hse06_eV": 8.26, "electron_affinity_hse06_eV": 4.14, "gap_at_face_eV": 2.32, "filled_surface_states_above_valence_top_eV": 0.78, "tensile_surface_stress_averaged_over_directions_N_per_m": 0.6, "outer_atoms_move_out_from_slab_middle_A": {"O": -0.01}}, "ground_state": {"method": "r²SCAN+rVV10", "program": "dft", "energy_above_hull_meV_per_atom": 100, "magnetic_order": "none"}, "notes_on_the_results": {"notes": ["Relaxed in a learned potential, the crystal would itself distort in this face's cell. That may have lowered the surface energy by up to 0.07 J/m², so it isn't given as a value. The slab's free planes may have distorted too, so its other values are less sure.", "The cut breaks 12.1 Li–O (2.49 Å) and 6.1 Nb–O (2.05 to 2.56 Å) bonds per nm², for the two new faces together.", "The remaining notes are on the crystal's structure and ground state.", "Another structure of this formula, one from the Materials Project in space group C2/c, lies 45 meV per atom below the crystal."]}, "run_times": {"this_property": ["The learned potential PET-OMat, first guess at the structure, which DFT may not use (17 atoms): 13 s on 4 vCPUs (AMD EPYC).", "The learned potential PET-OMat, screening and relaxations of candidate slabs, 4 runs (at most 128 atoms): from 2.3 min (1 face) to 16 min (15 faces) on 16 vCPUs (AMD EPYC), summing to 34 min.", "r²SCAN+rVV10 relaxation in a fixed cell, 5 runs (cell with vacuum): from 24 s (51 atoms, 5 k-points, 7 steps) to 80 s (153 atoms, 4 k-points, 9 steps) on 16 vCPUs (AMD EPYC), summing to 4.0 min.", "r²SCAN+rVV10 single point, 7 runs (cell with vacuum): from 16 s (51 atoms, 4 k-points) to 52 s (85 atoms, 12 k-points) on 16 vCPUs (AMD EPYC), summing to 3.8 min.", "r²SCAN+rVV10 single point, 3 runs (17 atoms): from 20 s (84 k-points) to 24 s (52 k-points) on 4 vCPUs, summing to 65 s.", "r²SCAN+rVV10 single point with band energies, 2 runs (cell with vacuum): 89 s (85 atoms, 12 k-points, bands at 24 k-points) and 2.0 min (153 atoms, 4 k-points, bands at 14 k-points) on 16 vCPUs (AMD EPYC).", "r²SCAN+rVV10 single point with band energies, 2 runs (17 atoms, bands at 1 k-point): 7 s (24 k-points) and 11 s (40 k-points) on 4 vCPUs (AMD EPYC).", "HSE06 single point with band energies (17 atoms, 24 k-points, bands at 4 k-points): 15 s on 16 vCPUs (AMD EPYC).", "HSE06 single point, 2 runs (4 k-points, cell with vacuum): 77 s (51 atoms) and 4.1 min (102 atoms) on 16 vCPUs (AMD EPYC).", "Together these used 14 vCPU-hours.", "These runs were for 3 cuts of its faces together."]}}